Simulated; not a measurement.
{"formula": "Cu5NiS4", "space_group": "Pmmn", "property": "orbital make-up of the electronic states", "method": {"name": "r²SCAN, with Löwdin's projections of the states", "program": "our DFT code", "known_error": "In our tests on 61 crystals, our DFT code and VASP agreed within 0.05 eV on a centre and 1 point on a share nine times in ten, but another choice of orbitals often changes a share by 10 to 60% of itself, and typically moves a centre by 0.1 eV, or by 0.3 for an early metal's d and 0.7 for a metal's p."}, "notes": ["Our DFT code projects the states on free atoms' orbitals, made orthogonal by Löwdin's method, and our own script averages over energy, so counts and shares are approximate.", "A shell's centre is the mean energy of the middle 80% of its filled states, over all its element's atoms, and its marks are the means around their 10% and 90% points. Its count includes its share of the bonds, so a formally empty shell has one too.", "Energies are from the Fermi level, and states are counted down to −12 eV, or −17 for S 3p. A shell may have gaps between its marks, so its centre is a mean and needn't be a level. Weight in a distant band can pull a mark far out, and the centre too.", "Densities of states are of both spins, and are converged to about 5%, except beside narrow peaks and in dips. Those at the Fermi level are averaged over about 0.1 eV, so beside a steep edge they take in its tail.", "The rest of the states lies in shells that aren't named, such as most elements' outer s, or in no orbital, as between the atoms. Most metals' empty p shells aren't projected on, so their neighbours' counts and shares take in part of that weight.", "The remaining notes are on the crystal's structure and ground state.", "r²SCAN can give a metal moments that are too large, or that the real one lacks, and can choose the wrong order."], "structure": {"origin_choice": 2, "cell": {"a": 7.521, "b": 7.671, "c": 5.398}, "sites": [["Cu", "2a", 0.25, 0.25, 0.231], ["Cu", "8g", -0.0088, 0.0225, 0.7499], ["Ni", "2b", 0.25, 0.75, 0.7247], ["S", "4e", 0.25, 0.4929, 0.5146], ["S", "4f", 0.5125, 0.25, 0.0189]], "relaxed_in": "r²SCAN", "starting_structure": "a calculated one from the Alexandria database"}, "values": {"filled_shells": {"Cu 3d": {"electrons_per_atom": 9.7, "centre_eV": -2.49, "lower_mark_eV": -4.3, "upper_mark_eV": -1.2}, "Ni 3d": {"electrons_per_atom": 8.6, "centre_eV": -2.41, "lower_mark_eV": -4.8, "upper_mark_eV": -0.7}, "S 3p": {"electrons_per_atom": 5.0, "centre_eV": -4.6, "lower_mark_eV": -6.8, "upper_mark_eV": -0.8}}, "states_at_the_fermi_level_per_eV_per_atom": 0.4, "mean_states_per_eV_per_atom_in_ranges_from_the_fermi_level": {"−1.5 to 0 eV": 0.93, "−0.3 to 0 eV": 0.53, "0 to 0.3 eV": 0.28, "0 to 1.5 eV": 0.2}, "shares_at_the_fermi_level_percent": {"S 3p": 42, "Cu 3d": 35, "Ni 3d": 18, "the rest": 5}, "states_at_the_fermi_level_per_eV_per_atom_of_its_element": {"Cu 3d": 0.28, "Ni 3d": 0.73, "S 3p": 0.42}}, "ground_state": {"method": "r²SCAN", "program": "our DFT code", "energy_above_hull_meV_per_atom": 64, "magnetic_order": "antiferromagnetic"}, "notes_on_the_results": {"notes": ["Within 1.5 eV of the Fermi level the density of states, per eV and atom and averaged over about 0.1 eV, is highest (1.32) at −1.45 eV. Unaveraged, it is under 0.002, as in a gap or a very light band, from about +1.13 to +1.63 eV."]}, "run_times": {"this_property": ["Our DFT code, r²SCAN single point with density of states (20 atoms, 175 k-points, 972-point k-mesh for the density of states, spin-polarised): 7.3 min on 16 vCPUs (Intel Xeon)."]}}